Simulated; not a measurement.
{"formula": "Au4Si", "space_group": "Im-3m", "property": "band gap", "method": {"name": "HSE06, without phonons or spin–orbit coupling, but for the values that name the coupling", "program": "dft", "known_error": "In our tests HSE06 closed several narrow gaps, of up to 0.3 eV, and an optical one of 0.75 eV. A zero can also be false where the real crystal has a lower symmetry."}, "caution": "The crystal's structure or ground state is in some doubt; see the notes after the results.", "values": {"band_gap_eV": 0.0, "band_gap_with_spin_orbit_eV": 0.0}, "structure": {"cell": {"a": 5.784}, "sites": [["Au", "8c", 0.25, 0.25, 0.25], ["Si", "2a", 0, 0, 0]], "relaxed_in": "r²SCAN", "starting_structure": "a calculated one from the Open Quantum Materials Database"}, "ground_state": {"method": "r²SCAN", "program": "dft", "energy_above_hull_meV_per_atom": 23, "band_gap_eV": 0.0, "band_gap_with_spin_orbit_eV": 0.0, "magnetic_order": "none"}, "notes_on_the_results": {"notes": ["The valence and conduction bands overlap, by at least 0.14 eV.", "When HSE06 is made self-consistent with spin–orbit coupling, any gap is still under 0.05 eV.", "The remaining notes are on the crystal's structure and ground state.", "The crystal lies 23 meV per atom above another structure of this formula, one from OQMD in space group I-42m.", "The ground state's bands, in r²SCAN, touch or overlap only slightly, and that functional can close a real gap.", "Spin–orbit coupling takes the ground state's density of states at the Fermi level from 0.08 to 0.12 per eV per atom."]}, "run_times": {"this_property": ["HSE06 single point with band energies (5 atoms, 6×6×6 k-mesh, bands at 2 k-points): 11 s on 16 vCPUs (AMD EPYC).", "HSE06+SOC single point (5 atoms, 6×6×6 k-mesh): 40 s on 16 vCPUs (AMD EPYC).", "Together these used 14 vCPU-minutes."]}}